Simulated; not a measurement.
{"property": "capture of carriers at a defect's level", "host": "α-Al₂O₃", "formula": "Al2O3", "space_group": "R-3c", "defect": "Hf on a site of Al next to La on a site of Al", "symbol": "Hf_Al–La_Al", "level": "(0/-1)", "method": "Every value is calculated by DFT, and not measured, in our plane-wave PAW DFT code. Each is under its method's name: the screened hybrid HSE06; DD-r²SCAN, which is r²SCAN with a share of 1/ε∞ = 0.322 of unscreened exact exchange; the middle-range hybrid HISS; or plain r²SCAN, whose gap is too narrow. The cell has 190 sites, on r²SCAN's lattice, with one mean-value k-point and smooth cutoffs centred on 510 eV (HSE06 and HISS) and 540 eV (DD-r²SCAN and r²SCAN). Each charge's start came from a search of many sites, shapes and spins in r²SCAN and HSE06, on an earlier build. HSE06 relaxed those starts. To find two states that a downhill path joins, one charge's structure is then given the other charge and relaxed. Each method relaxed both states at those spins, and followed each along the line through the minima, with closed shells kept unpolarised. Lower electronic states were searched for at both minima's structures, and not at the other points. The points take a looser SCF tolerance than the default, which moved a test's energy by under 0.2 meV. Where the carrier leaves its orbital on the defect, the difference of the two curves is extended as a straight line. Levels have Kumagai and Oba's correction (Phys. Rev. B 89, 195205), and count from that method's own band edges. The ions beyond the cell are added, as a second vibration that a point charge displaces, to the relaxation energies, Huang–Rhys factors, light, barriers and cross-sections. Cross-sections follow Alkauskas, Yan and Van de Walle (Phys. Rev. B 90, 075202), on each method's anharmonic curves. All take HSE06's electron–phonon coupling with the bands within 26 meV of the edge, uncorrected for the cell's charge, and a point charge's Sommerfeld factor at HSE06's harmonic mean mass. That analysis is by our own code. There is no spin–orbit coupling, dispersion term, vibrational entropy or narrowing of the gap by vibrations.", "lab_check": {"result": "This kind missed most of the marks that were set before it was compared with measurements. Only its levels passed. The figures are HSE06's, mostly for Si, Ge and GaN, and no gate oxide or silicon nitride was checked.", "levels": "Passed in HSE06 and DD-r²SCAN, and missed in the other two. 55 of 57 were found, and missed by 0.13 eV on average (10% of the gap), and by up to 0.67. DD-r²SCAN's missed by 0.13, HISS's by 0.18 and r²SCAN's by 0.28. Differences within a host missed by 0.14 eV, which is 90% of their mean size, though those over 0.2 eV had the right sign in 93% of pairs. The only three in oxides (Ga₂O₃ and ZnO) were all about 0.4 eV too shallow (34 to 71% of their depth). HSE06's gaps of GaN and AlN are 8% too narrow, and the other hybrids' 5 to 16% too wide. Oxides' gaps may be further off.", "relaxation_energies": "Missed. 20 were too large by 0.17 eV on average (53% of the measured mean), as an offset and not a factor, and the other hybrids' were larger still. In GaN about 0.07 eV of that comes from how the measured ones are defined. Changes within a host were good to 28%, and those over 0.1 eV had the right sign in 96% of pairs. Ten phonon energies were 37% too low, largely as they leave out the ions beyond the cell.", "light": "Missed. All 16 energies were too low, by 0.45 eV on average (17%; DD-r²SCAN's missed by 12% and HISS's by 11%) and by up to 1.3 in ZnO, though changes over 0.2 eV within a host all had the right sign. Ten widths in GaN were within 11% on average, but their order was unreliable.", "cross_sections": "Missed badly. 30 of 44 got a value. The 16 that release under three times their relaxation energy were off by a median factor of 10, and by up to 10⁵. The other 14 were off by a median factor of about 6,000, and by up to 10¹⁰ or more, nearly all too low, as were all 7 at attractive centres.", "barriers": "Missed. The cross-sections' own had a value for only 11, which missed by 0.02 eV on average, or as much as their size. Of the 16 classical barriers on the curves, 8 were under 0.1 eV, and the rest were 0.12 to 2.3 eV. So a high barrier or a small cross-section here doesn't show that the real capture is slow."}, "known_error": "A random sample, of 69 levels of 25 defects, was repeated in HSE06 in a cell about twice as large, at one k-point. In gaps over 2 eV the levels moved by 0.3% of the gap on average, the relaxation energies by 1.5% of their mean and the barriers by 5% of theirs. In narrower gaps those were 1.3%, 7% and 27%, the last mostly in a few cases. Cross-sections typically moved under twofold, but at worst by over 10⁵ (in Ge). By the later, fuller set of those repeats, about one in nine distances between the minima, and one in seven Huang–Rhys factors, moved by 10% or more. Searching 26 crossings in all coordinates changed their barriers by about 20% of their mean, and lowered 5 by over 0.1 eV. In a small cell, VASP's HSE06 repeated 172 sums of the two relaxation energies to 0.3% of their mean in the wider gaps, and to 0.5% in the narrower. In one more it ended in another electronic state, and was 55% higher. A barrier that rests on an extended curve is rough. Searching 61 defects again, with three times the random moves, found a lower state at 7 of their 183 stable charges (4%).", "definitions": "Q is the mass-weighted distance along the straight line from the higher charge's minimum (x = 0) to the lower's (x = 1). A charge's relaxation energy is its energy at the other's structure above its own minimum. Its phonon energy is from the cell's curvature along Q about that minimum, and its Huang–Rhys factor counts the phonons in its relaxation. A barrier on the curves is the least classical energy at which the two states meet, with the carrier at its band's edge. Tunnelling or a crossing off the line can make a real activation energy far lower, and a repulsive centre's field adds to it. Marcus's is (released − λ)²/4λ, for the mean relaxation energy λ, where the two are within twofold. A capture is inverted if it releases more than the final charge's relaxation energy. Light's energies are vertical ones, between the level and that band's edge. They're given where they lie in the gap and both charges keep the carrier on the defect, and don't show that it glows. A width is at half height, for a Gaussian. It takes one vibration along the line for all those in the cell, and so is narrower than they would give wherever soft and stiff ones both take part. A cross-section is for direct capture by many phonons alone, into one final structure, and is the coefficient over √(3kT/m), with the density-of-states mass. It leaves out capture through excited or hydrogen-like states, other vibrations, Auger capture and light, so a real one can be far larger. The carrier is taken to be in its band, though many oxides trap holes by themselves. A host's atom between the sites, with an empty site beside it, has sometimes just swung aside by about 1 Å, with its bonds whole. A small v is a vacancy.", "notes_with_values_in_HSE06_unless_they_name_another_method": ["Some of these results are doubtful; see the notes after them."], "band_gap_eV": {"HSE06": 8.11, "DD-r²SCAN": 10.15, "HISS": 9.45, "r²SCAN": 7.15}, "level_above_valence_band_eV": {"HSE06": 7.69, "DD-r²SCAN": 8.83, "HISS": 8.45, "r²SCAN": 6.89}, "distance_between_the_minima_u½Å": {"HSE06": 2.26, "DD-r²SCAN": 2.15, "HISS": 2.13, "r²SCAN": 2.32}, "longest_move_of_an_atom_Å": {"HSE06": 0.17, "DD-r²SCAN": 0.16, "HISS": 0.15, "r²SCAN": 0.19}, "part_of_each_relaxation_energy_from_ions_beyond_the_cell_eV": 0.39, "states": [{"charge": 0, "net_spin_μB": 1, "structure_in_HSE06": "One Hf lies on a 6-fold site of Al, with 6 O at 2.07 to 2.11 Å. One La lies 0.42 Å from a 6-fold site of Al, with 9 O at 2.16 to 2.98 Å. Those two atoms are 3.00 Å apart.", "relaxation_energy_eV": {"HSE06": 1.26, "DD-r²SCAN": 1.27, "HISS": 1.23, "r²SCAN": 1.32}, "phonon_energy_meV": {"HSE06": 37, "DD-r²SCAN": 40, "HISS": 39, "r²SCAN": 37}, "Huang_Rhys_factor": {"HSE06": 27.0, "DD-r²SCAN": 26.0, "HISS": 25.0, "r²SCAN": 28.0}}, {"charge": -1, "net_spin_μB": 2, "structure_in_HSE06": "One Hf lies on a 6-fold site of Al, with 6 O at 2.09 to 2.16 Å. One La lies on a 6-fold site of Al, with 8 O at 2.17 to 3.13 Å. Those two atoms are 2.83 Å apart.", "relaxation_is_a_rough_one_from_an_extended_curve_in": "r²SCAN", "relaxation_energy_eV": {"HSE06": 1.09, "DD-r²SCAN": 1.14, "HISS": 1.12, "r²SCAN": 1.09}, "phonon_energy_meV": {"HSE06": 36, "DD-r²SCAN": 38, "HISS": 38, "r²SCAN": 36}, "Huang_Rhys_factor": {"HSE06": 23.0, "DD-r²SCAN": 23.0, "HISS": 23.0, "r²SCAN": 23.0}}], "electron_capture": {"reaction": "Hf_Al–La_Al(0) + e⁻ → Hf_Al–La_Al(-1)", "centre": "neutral", "energy_released_eV": {"HSE06": 0.42, "DD-r²SCAN": 1.32, "HISS": 1.0, "r²SCAN": 0.27}, "barrier_rests_on_an_extended_curve_in": "DD-r²SCAN", "barrier_on_the_curves_eV": {"DD-r²SCAN": 0.01, "HISS": 0.0}, "Marcus's_barrier_eV": {"HSE06": 0.12, "DD-r²SCAN": 0.0, "HISS": 0.01, "r²SCAN": 0.18}, "emitted_light_eV": {"DD-r²SCAN": 0.18}, "absorbed_light_that_frees_the_carrier_eV": {"HSE06": 1.68, "DD-r²SCAN": 2.6, "HISS": 2.23, "r²SCAN": 1.58}, "direct_multiphonon_cross_section_at_300_K_cm²": {"HSE06": 7.3e-18, "DD-r²SCAN": 2.7e-16, "HISS": 2.8e-16, "r²SCAN": 7.8e-19}, "its_range_among_the_hybrids_in_decades": 1.6, "in_HSE06": {"coupling_eV_per_u½Å": 0.0077, "coupling_taken_at": "Hf_Al–La_Al(-1)", "Sommerfeld_factor_at_300_K": 1.0, "coefficient_at_300_K_cm³_per_s": 1.4e-10, "cross_section_cm²": {"150 K": 4.2e-18, "450 K": 1.1e-17}, "its_activation_energy_near_300_K_eV": 0.03}}, "hole_capture": {"reaction": "Hf_Al–La_Al(-1) + h⁺ → Hf_Al–La_Al(0)", "centre": "attractive", "energy_released_eV": {"HSE06": 7.69, "DD-r²SCAN": 8.83, "HISS": 8.45, "r²SCAN": 6.89}, "barrier_rests_on_an_extended_curve_in": "HSE06, DD-r²SCAN, HISS and r²SCAN", "barrier_on_the_curves_eV": {"HSE06": "over 2.5", "DD-r²SCAN": "over 2.5", "HISS": "over 2.5", "r²SCAN": "over 2.5"}, "Marcus's_barrier_eV": {"HSE06": "over 2.5", "DD-r²SCAN": "over 2.5", "HISS": "over 2.5", "r²SCAN": "over 2.5"}, "emitted_light_eV": {"HSE06": 6.44, "DD-r²SCAN": 7.55, "HISS": 7.22, "r²SCAN": 5.57}, "its_width_at_0_K_eV": {"HSE06": 0.66, "DD-r²SCAN": 0.67, "HISS": 0.66, "r²SCAN": 0.67}, "absorbed_light_that_frees_the_carrier_eV": {"DD-r²SCAN": 9.97}, "doubts_on_the_cross_section": "In HSE06 the capture releases over three times its relaxation energy, where one vibration gives far too little, and other routes usually take over. The coupling is that of one of several orbitals of nearly the same energy, so the carrier's own may differ. An attractive centre often captures much faster through its hydrogen-like states.", "direct_multiphonon_cross_section_at_300_K_cm²": {"HSE06": "under 1e-24", "DD-r²SCAN": "under 1e-24", "HISS": "under 1e-24", "r²SCAN": "under 1e-24"}}, "agreement_between_methods": {"the_level_lies": {"in the gap's upper half": "HSE06, DD-r²SCAN, HISS and r²SCAN"}, "the_lower_barrier_on_the_curves_is": {"the electron's": "HSE06, DD-r²SCAN, HISS and r²SCAN"}, "the_electron's_capture_is": {"not inverted": "HSE06, HISS and r²SCAN", "inverted": "DD-r²SCAN"}, "the_hole's_capture_is": {"inverted": "HSE06, DD-r²SCAN, HISS and r²SCAN"}, "range_of_λ_among_the_hybrids_as_percent_of_its_mean": 3}, "atoms_in_HSE06": {"orbital_that_takes_the_carrier": "By Löwdin's projections at x = 0.5 and one k-point, which can make like atoms differ, it has 75% on Hf1 (mostly d) and 6% on La1 (mostly d), and 0% on the half of the atoms that is furthest from the defect.", "bonds_and_near_distances_that_change_most_Å_from_0_to_-1": ["Hf1–La1 3.00 → 2.83", "O10–La1 2.978 → 3.138", "O11–La1 2.979 → 3.129", "O12–La1 2.979 → 3.094", "Al1–O6 1.837 → 1.766", "O13–La1 3.154 → 3.221", "O14–La1 3.154 → 3.218"], "columns": "atom | place at x = 0, in Å from the defect's middle | move to x = 1, in Å | moments at x = 0 and 1, in μB | Bader charges likewise", "nearest_atoms": ["Hf1 | 0.00 0.00 1.50 | -0.03 0.02 -0.04 | 0.54 1.00 | 2.30 1.90", "La1 | 0.00 0.00 -1.50 | 0.02 0.04 0.13 | 0.17 0.35 | 1.98 1.83", "O1 | -1.03 -1.52 2.44 | -0.05 -0.02 0.01 | 0.02 0.04 | -1.65 -1.68", "O2 | -0.80 1.66 2.44 | 0.00 0.02 0.05 | 0.02 0.05 | -1.65 -1.68", "O3 | 1.83 -0.13 2.44 | 0.01 0.01 0.00 | 0.02 0.04 | -1.65 -1.67", "O4 | 0.84 -1.50 0.28 | 0.00 -0.04 0.00 | 0.03 0.04 | -1.60 -1.62", "O5 | -1.72 0.02 0.28 | -0.09 -0.08 -0.03 | 0.03 0.07 | -1.60 -1.64", "O6 | 0.88 1.48 0.28 | 0.17 0.02 0.03 | 0.03 0.08 | -1.60 -1.65", "O7 | -1.15 1.77 -1.96 | -0.01 -0.01 -0.02 | 0.00 0.01 | -1.64 -1.65", "O8 | -0.95 -1.88 -1.96 | 0.03 0.02 -0.01 | 0.00 0.01 | -1.64 -1.66", "O9 | 2.11 0.11 -1.96 | 0.01 0.00 -0.02 | 0.00 0.01 | -1.64 -1.65", "O10 | 0.90 -1.35 -4.00 | 0.02 -0.01 -0.03 | 0.00 0.00 | -1.72 -1.72", "O11 | -1.62 -0.10 -4.00 | -0.01 0.00 -0.02 | 0.00 0.00 | -1.72 -1.72", "O12 | 0.72 1.45 -4.00 | 0.00 0.01 -0.03 | 0.00 0.00 | -1.72 -1.72", "Al1 | 2.50 1.43 -0.58 | 0.06 0.00 -0.01 | 0.01 0.02 | 2.59 2.58", "O13 | 1.45 -2.77 -1.94 | 0.01 -0.01 -0.02 | 0.00 0.00 | -1.72 -1.72", "O14 | -3.12 0.12 -1.94 | -0.02 0.00 -0.02 | 0.00 0.00 | -1.72 -1.72"]}, "curves_in_HSE06": {"columns": "x | Q in u½Å | the cell's energy in eV above its own minimum, of Hf_Al–La_Al(0) | of Hf_Al–La_Al(-1). Brackets mark a point that the curve leaves out, as one charge's electrons are changing their state there or before it, and a dash one that wasn't obtained.", "points": ["-1.78 | -4.02 | 2.576 | –", "-1.30 | -2.93 | 1.397 | –", "-0.85 | -1.91 | 0.597 | –", "-0.41 | -0.91 | 0.138 | (1.057)", "0.00 | 0.00 | 0.000 | 0.697", "0.25 | 0.56 | 0.053 | 0.405", "0.50 | 1.13 | 0.214 | 0.185", "0.75 | 1.69 | 0.483 | 0.047", "1.00 | 2.26 | 0.864 | 0.000", "1.43 | 3.23 | 1.791 | 0.152", "1.85 | 4.18 | 3.024 | 0.614", "2.27 | 5.12 | (4.568) | 1.411", "2.70 | 6.10 | – | 2.610"]}, "host_crystal": {"primitive_cell_Å": ["-4.7596 0.0000 0.0000", "2.3798 -4.1219 0.0000", "-2.3798 1.3740 4.3321"], "supercell_matrix": [[-2, -3, -1], [0, 2, -1], [3, 0, -1]], "nearest_image_Å": 12.7, "means_over_directions_in_r²SCAN": {"optical_permittivity": 3.1, "static_permittivity": 10.1, "mean_longitudinal_optical_phonon_meV": 108}, "masses_of_one_band_and_valley_in_HSE06": {"electron": {"density_of_states": 0.38, "harmonic_mean": 0.38}, "hole": {"density_of_states": 2.1, "harmonic_mean": 0.9}}}, "notes_on_the_results": {"notes_with_values_in_HSE06_unless_they_name_another_method": ["This Hf_Al–La_Al(-1) lies 0.34 eV above the lowest that was found at that charge, and so is metastable. The level between the two charges' lowest states is at 7.36 eV from the valence band's edge."]}, "run_times": ["HSE06 relaxation and search for lower electronic states in our DFT code, 4 runs (190 atoms): 33 to 47 s each on one H100.", "HSE06 in our DFT code: both charges' relaxations, the points of both curves, and the searches for lower electronic states (190 atoms): 342 s on one H100.", "HSE06 relaxation of the perfect supercell, and band edges in the primitive cell, in our DFT code (190 atoms): 22 s on one H200.", "HSE06 electron–phonon couplings with the band edges in our DFT code (190 atoms): 148 s on one H100.", "DD-r²SCAN in our DFT code: both charges' relaxations, the points of both curves, and the searches for lower electronic states (190 atoms): 361 s on one H100.", "DD-r²SCAN relaxation of the perfect supercell, and band edges in the primitive cell, in our DFT code (190 atoms): 14 s on one H200.", "HISS in our DFT code: both charges' relaxations, the points of both curves, and the searches for lower electronic states (190 atoms): 335 s on one H100.", "HISS relaxation of the perfect supercell, and band edges in the primitive cell, in our DFT code (190 atoms): 28 s on one H200.", "r²SCAN in our DFT code: both charges' relaxations, the points of both curves, and the searches for lower electronic states (190 atoms): 1,231 s on 32 vCPUs (Intel Xeon 6975P-C).", "r²SCAN relaxation of the perfect supercell, and band edges in the primitive cell, in our DFT code (190 atoms): 12 s on 32 vCPUs (AMD EPYC)."]}